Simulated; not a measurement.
{"material": "amorphous Ni₃₆Fe₃₃Si₁₇B₁₄", "nominal_atomic_percent": {"B": 14.0, "Fe": 33.0, "Ni": 36.0, "Si": 17.0}, "how_its_cells_were_made": "The learned potential PET-OMat-S 1.0 cooled 4 melts of about 100 atoms (starting temperature 2500 to 2600 K) at 69 to 72 K/ps, with its pressure corrected to DFT's, to 45% of their starting temperature, and then to 300 K in a few ps. VASP, in r²SCAN at one k-point, with collinear spin from a ferromagnetic start, then relaxed each glass's atoms and volume at 0 K. So fast a quench leaves more disorder than a real glass has, and the composition may really crystallise or unmix.", "cell": "Number 2 of 4. One cell's values scatter about the glass's.", "atoms_in_the_cell": {"B": 14, "Fe": 33, "Ni": 36, "Si": 17}, "structure": {"method": "A learned potential's quench, relaxed in r²SCAN by VASP.", "cubic_cell_side_angstrom": 10.161, "positions_angstrom": {"B": [[4.25, 1.38, 7.81], [3.64, 7.42, 4.72], [4.6, 6.12, 9.5], [0.1, 0.84, 6.01], [6.39, 7.19, 2.36], [1.22, 4.0, 8.38], [4.05, 4.27, 6.78], [7.06, 3.93, 4.04], [3.3, 3.53, 3.73], [1.27, 3.98, 10.15], [0.31, 6.44, 3.16], [6.85, 0.03, 5.25], [8.09, 4.77, 7.81], [2.01, 8.88, 8.0]], "Fe": [[5.3, 2.93, 3.1], [9.94, 5.6, 7.14], [0.36, 5.13, 1.45], [2.81, 2.7, 7.49], [3.69, 1.8, 9.83], [0.34, 8.1, 8.96], [9.11, 9.03, 2.51], [6.47, 5.01, 2.36], [4.69, 7.02, 1.22], [0.91, 7.58, 1.29], [6.92, 2.14, 4.92], [4.81, 8.85, 2.78], [9.3, 2.29, 4.73], [5.87, 0.59, 9.33], [7.01, 0.47, 3.06], [1.8, 4.93, 3.28], [1.78, 2.44, 5.33], [6.71, 8.91, 1.16], [6.77, 6.43, 0.33], [7.16, 8.38, 3.96], [8.91, 9.78, 4.85], [10.07, 0.05, 8.01], [8.47, 6.75, 2.32], [2.72, 3.32, 1.39], [5.78, 7.93, 8.88], [0.08, 2.75, 7.06], [1.2, 2.09, 9.3], [4.16, 9.57, 8.12], [8.38, 4.27, 5.74], [7.95, 9.41, 8.94], [9.16, 4.64, 3.34], [5.1, 4.39, 0.4], [4.57, 0.85, 1.74]], "Ni": [[3.94, 6.07, 7.59], [9.82, 2.7, 0.94], [3.04, 7.55, 9.39], [1.61, 6.69, 5.11], [10.08, 0.02, 0.44], [5.83, 0.95, 6.78], [2.81, 7.1, 2.92], [2.01, 4.75, 6.73], [0.84, 2.81, 3.07], [5.14, 8.98, 5.25], [3.13, 4.39, 9.16], [5.9, 4.68, 5.77], [5.26, 6.66, 3.91], [8.24, 0.97, 6.8], [3.52, 0.66, 5.98], [6.18, 5.39, 8.3], [9.52, 4.17, 9.2], [2.13, 9.9, 9.69], [8.47, 6.57, 8.81], [7.79, 2.8, 2.54], [7.25, 3.4, 9.42], [5.1, 3.16, 8.15], [3.61, 5.25, 5.02], [9.33, 7.13, 4.8], [0.91, 9.0, 6.08], [2.92, 9.25, 4.31], [6.99, 8.88, 6.78], [3.27, 8.17, 6.5], [7.6, 6.46, 6.57], [1.11, 5.87, 9.34], [2.43, 9.39, 1.96], [7.85, 0.96, 0.73], [4.08, 5.0, 2.57], [0.87, 0.5, 3.99], [3.0, 1.58, 3.38], [4.3, 2.85, 5.38]], "Si": [[4.96, 0.82, 4.24], [7.38, 5.98, 4.37], [1.67, 1.23, 1.44], [0.92, 8.41, 3.71], [5.46, 7.03, 6.3], [2.69, 5.79, 0.87], [1.91, 0.71, 7.42], [0.45, 4.47, 5.15], [1.73, 6.91, 7.41], [6.12, 2.34, 0.97], [8.31, 4.57, 0.99], [9.36, 1.16, 2.54], [8.85, 7.98, 0.41], [9.11, 8.1, 7.0], [8.88, 1.75, 9.04], [4.26, 9.21, 0.33], [7.1, 2.94, 7.16]]}}, "density": {"method": "The volume that VASP's r²SCAN gave after the learned potential's quench.", "known_error": "Against 31 measured amorphous metals it was 3% high on average, and its root-mean-square error in a change was 9%.", "g_per_cm3": 7.26}}